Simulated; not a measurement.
{"step": "Ta(CH3)3Cl2* → Ta(CH2)(CH3)2Cl2* + H*", "face": "ε-TaN(10-11)", "about": "Part of a network of reactions for the thermal atomic layer deposition of TaN on itself. The slab was cut from the crystal at rev-vdW-DF2's lattice (a = 5.210, c = 2.913 Å), and is 9.2 Å thick, with its lowest 58% of atoms held and N outermost. In rev-vdW-DF2 it had the lowest surface energy of 12 endings with the film's own formula, of 4 low-index faces that aren't polar, each in its smallest cell. In rev-vdW-DF2's tests of this slab with Cl, CO and an adatom, a finer k-mesh than the energies' moved an energy of adsorption by up to 0.02 eV (0.7%), a wider cell (where the site was the same) by 0.006 eV (0.3%), and more held layers by 0.03 eV (1.1%), where the percentages are of those energies' mean size. Vibrations are taken on a rigid slab, so by the reduced mass the stretch of a bond to one of its N, other than H's, can be a quarter or more too low. The film is taken to be this form of the crystal, though it may grow in another, or be amorphous.", "method": "Plane-wave PAW DFT in our DFT code. rev-vdW-DF2 made the structures and vibrations, from starts that learned potentials proposed, and r²SCAN+rVV10, optB88-vdW and RPBE are single points on those structures. optB88-vdW is close kin to rev-vdW-DF2, so their agreement shows little, and RPBE has no dispersion, so it binds large fragments too weakly. A star marks what is adsorbed. Each fragment is alone in its cell on a clean face, where a film that grows is crowded and rough. Energies are electronic, with no zero-point energy unless they say so. The slab is Ta48N48, with its lowest 56 atoms held, in a cell of 1.12 nm² by 27.5 Å, with a dipole correction. Its k-mesh is 2×2 shifted for structures and 3×3 shifted for energies, which are extrapolated from a Gaussian smearing of 0.2 eV. Each energy had a search for lower electronic states. rev-vdW-DF2's also tested for a magnet, and the other methods have spin only where it found one. Wavenumbers are with the slab held still, so by the reduced mass the stretch of a bond to one of its atoms is too low, by up to about half where that atom is much the lighter. Reactants and products are each at their lowest found, and apart, from runs that aren't among those timed here. For a metal complex that any cycle doses, a whole silane, H2, O2, O3 and N2O, that is only among the forms in which it lands from the gas. Free molecules and solids were relaxed in rev-vdW-DF2 too, in cells and meshes of their own, and each method has one cutoff for them and the slab. Atoms count as bonded within 1.22 times the sum of their covalent radii plus 0.1 Å, and hollows of different stacking aren't told apart.", "search": "The learned potential PET-MAD began 18 scans and 40 guesses with the bonds half made, and refined the lowest, which it also tried at 24 other places. Another learned potential climbed from 32 copies of the lowest tops. DFT tried 2 of the lowest paths, and a lower one may exist. Moves between sites and conformers are taken to be faster than the step. One calculator jumped between all these structures, which is the likely cause of any warning on its trajectory's energy.", "known_errors": ["Against 15 barriers of small molecules on Ru, Rh, Ir and NiAl, derived from measurements (three are those of functionals that match molecular beams, one of them RPBE), the mean absolute error was 0.41 eV (46% of the mean size) in rev-vdW-DF2, 0.50 (55%) in r²SCAN+rVV10, 0.35 (39%) in optB88-vdW and 0.16 (18%) in RPBE. On average rev-vdW-DF2 put the 7 from the gas 0.56 eV (77%) too low, the 5 splittings on the surface 0.29 eV (31%) too low and the 3 recombinations 0.28 eV (22%) too high. In rev-vdW-DF2, 29 differences between them of over 0.2 eV (0.87 on average) were 58% off, and 86% had the right sign. So rev-vdW-DF2 missed our pass mark (0.2 eV and 25%, with differences under 50% off and 85% right in sign). RPBE met it. Trends between faces are barely tested. No measured case had a halogen, a precursor or a large ligand, or was on Mo or a silicide.", "In all 26 whole reactions that were checked against tabulated enthalpies (of metal halides, carbonyls and RuO₄), all four methods put the way from the gaseous precursor to the film too far uphill, by a mean 1.6 to 1.9 eV a molecule (47% to 57% of the mean size). Their spread doesn't show this error, and how it's shared among the steps is unknown.", "A random 162 steps were searched again on PET-MAD alone, about three times as hard and from another seed. In rev-vdW-DF2 its top was over 0.1 eV lower (about 14% of a typical barrier) in 24, and that much higher in 11. Only 10 of the lower ones were converged saddles that lead to the products, and those were at most 0.5 eV lower.", "As a test of the program alone, VASP made r²SCAN+rVV10 single points on the same structures for 1099 steps of smaller fragments without spin. Its barriers differed from our DFT code's by a mean 0.004 eV (0.6% of their mean size), and by at most 0.03."], "outcome": "The top is a saddle that was converged on DFT's forces, with a negative curvature along its mode. DFT relaxations from its two sides gave the structures before and after it. Those could stop at 0.05 eV/Å, so either may be a shelf and no true minimum.", "top_above_the_reactants_eV": {"rev-vdW-DF2": 0.42, "r²SCAN+rVV10": 0.41, "optB88-vdW": 0.42, "RPBE": 0.41, "range": "0.01 eV, 2% of their mean size (0.01 eV without RPBE)"}, "top_above_the_free_molecule_eV": {"rev-vdW-DF2": -3.04, "r²SCAN+rVV10": -3.39, "optB88-vdW": -3.09, "RPBE": -1.13, "range": "2.26 eV, 85% of their mean size (0.35 eV without RPBE)", "signs": "agree"}, "reaction_energy_eV": {"rev-vdW-DF2": -1.2, "r²SCAN+rVV10": -1.35, "optB88-vdW": -1.21, "RPBE": -0.98, "range": "0.37 eV, 31% of their mean size (0.15 eV without RPBE)", "signs": "agree"}, "rates": {"about": "By transition-state theory, at kT/h over the highest in free energy of the top and the two sides, with no tunnelling, diffusion or count of equivalent paths. Where two fragments meet, a constant is per site, and is to be multiplied by both coverages. The adsorbate's atoms vibrate harmonically on a rigid slab, with imaginary modes and those under 50 cm⁻¹ raised to that, which understates the entropy of what is loosely bound.", "°C": [200, 300, 400], "forward": {"rev-vdW-DF2_zero_point_change_to_the_top_eV": -0.13, "rev-vdW-DF2_prefactor_over_the_top_at_300_°C_per_s": "7.0e+12", "log10_rate_constant_per_s": {"rev-vdW-DF2": [9.7, 10.3, 10.7], "r²SCAN+rVV10": [9.8, 10.4, 10.8], "optB88-vdW": [9.7, 10.3, 10.7], "RPBE": [9.8, 10.4, 10.8], "range": [0.1, 0.1, 0.1], "range_without_RPBE": [0.1, 0.1, 0.1]}}, "backward": {"rev-vdW-DF2_zero_point_change_to_the_top_eV": 0.0, "rev-vdW-DF2_prefactor_over_the_top_at_300_°C_per_s": "2.9e+12", "log10_rate_constant_per_s": {"rev-vdW-DF2": [-4.9, -1.8, 0.3], "r²SCAN+rVV10": [-6.3, -3.0, -0.7], "optB88-vdW": [-4.9, -1.9, 0.3], "RPBE": [-2.3, 0.3, 2.1], "range": [4.0, 3.3, 2.8], "range_without_RPBE": [1.4, 1.2, 1.0]}}, "from_the_gas": {"about": "Of an ideal gas that is trapped at every collision, and then either leaves or takes this step, on 15 sites a nm².", "collisions_per_site_and_s_at_10_Pa": [4700.0, 4300.0, 3900.0], "log10_chance_per_collision": {"rev-vdW-DF2": [0.0, 0.0, 0.0], "r²SCAN+rVV10": [0.0, 0.0, 0.0], "optB88-vdW": [0.0, 0.0, 0.0], "RPBE": [0.0, 0.0, 0.0], "range": [0.0, 0.0, 0.0], "range_without_RPBE": [0.0, 0.0, 0.0]}}}, "in_rev-vdW-DF2": {"apart": {"Ta(CH3)3Cl2*": "Ta to 1 N and 4 Ta; C to 1 Ta; H to 1 Ta; Cl to 1 Ta (×2)", "Ta(CH2)(CH3)2Cl2*": "Ta to 1 N and 2 Ta; C to 2 Ta; Cl to 1 Ta; Cl to 2 Ta", "H*": "H to 2 Ta"}, "along_the_path": {"before": {"eV_against_the_top_on_the_structures_mesh": -0.43, "parting_C6–H7_Å": 1.15, "bonded": "Ta to 1 N and 4 Ta; C to 1 Ta; H to 1 Ta; Cl to 1 Ta (×2)"}, "top": {"eV_against_the_top_on_the_structures_mesh": 0.0, "parting_C6–H7_Å": 1.59, "bonded": "Ta to 1 N and 3 Ta; C to 1 Ta; H to 1 Ta; Cl to 1 Ta (×2)"}, "after": {"eV_against_the_top_on_the_structures_mesh": -0.78, "parting_C6–H7_Å": 2.53, "bonded": "Ta to 1 N and 4 Ta; C to 1 Ta; H to 2 Ta; Cl to 1 Ta (×2)"}}, "at_the_top": {"bonds_to_the_slab_Å": {"Ta1–N(s)": [2.2], "Ta1–Ta(s)": [2.99, 3.04, 3.53], "C6–Ta(s)": [2.22], "H7–Ta(s)": [1.87], "Cl14–Ta(s)": [2.42], "Cl15–Ta(s)": [2.47]}, "own_bonds_Å": {"Ta1–C2": 2.19, "Ta1–C6": 2.22, "Ta1–C10": 2.24, "Ta1–Cl14": 2.7, "Ta1–Cl15": 2.6}, "bader_charge_e": -1.0, "bader_charges_e": {"Ta1": 1.88, "C2": -0.41, "C6": -0.67, "C10": -0.37, "Cl14": -0.62, "Cl15": -0.59}, "work_function_eV": {"clean": 4.28, "with_it": 4.94}, "d_band_centre_of_the_bonded_atoms_when_clean_eV": 0.9, "largest_move_of_a_slab_atom_Å": 0.22, "wavenumbers_cm-1": "1107i 64 75 92 114 119 135 154 167 184 190 209 227 240 263 290 301 368 430 452 489 525 561 627 642 664 697 854 983 1125 1164 1298 1361 1370 1397 1404 1667 2872 2897 2921 2937 2994 3004 3016 3020", "structure_Å": "Ta1 0.00 0.00 1.59; C2 1.99 0.53 2.33; H3 2.43 -0.40 2.75; H4 2.67 0.87 1.52; H5 1.99 1.28 3.14; C6 -0.54 -2.15 1.69; H7 0.01 -3.35 0.82; H8 -1.50 -2.45 2.15; H9 0.28 -2.42 2.39; C10 -0.32 -0.10 3.80; H11 0.50 -0.68 4.23; H12 -0.28 0.90 4.25; H13 -1.27 -0.57 4.09; Cl14 -0.73 2.58 1.94; Cl15 -2.59 0.09 1.76; Ta(s) 0.72 0.53 -1.26; Ta(s) -2.66 0.45 -0.69; Ta(s) -0.48 -2.14 -0.52; N(s) 1.22 -1.02 0.07; Ta(s) -0.46 3.04 -0.43"}}, "doubts": ["Some of these results are doubtful; see the notes after them."], "notes_on_the_results": {"doubts": ["On PET-MAD the molecule broke as it landed in 36 of 112 tries, so it probably also has a faster way to split than this one."]}, "run_times": ["a search for a fragment's poses with the learned potential PET-MAD (111 atoms): 1,951 s on 16 vCPUs (AMD EPYC).", "a search for a step's saddles with the learned potential PET-MAD (111 atoms): 2,189 s on 16 vCPUs (Intel Xeon).", "rev-vdW-DF2 search for a saddle and its ends in our DFT code, with the learned potential PET-MAD choosing the steps (111 atoms): 1,141 s on 16 vCPUs (AMD EPYC).", "rev-vdW-DF2 relaxation of a slab in our DFT code (96 atoms): 72 s on 16 vCPUs (AMD EPYC).", "rev-vdW-DF2 single point on a slab in our DFT code, with a search for lower electronic states, 3 runs (96 to 111 atoms): 88 to 841 s each on 16 vCPUs (AMD EPYC, Intel Xeon).", "r²SCAN+rVV10 single point on a slab in our DFT code, with a search for lower electronic states, 2 runs (96 to 111 atoms): 280 to 357 s each on 16 vCPUs (AMD EPYC).", "optB88-vdW single point on a slab in our DFT code, with a search for lower electronic states, 2 runs (96 to 111 atoms): 127 to 130 s each on 16 vCPUs (AMD EPYC, Intel Xeon).", "RPBE single point on a slab in our DFT code, with a search for lower electronic states, 2 runs (96 to 111 atoms): 98 to 103 s each on 16 vCPUs (AMD EPYC, Intel Xeon).", "searches for saddles and their ends with a learned potential, and not DFT (111 atoms): 36 s on one shared H100.", "rev-vdW-DF2 force constants of an adsorbate by finite differences in our DFT code, 3 runs (111 atoms): 880 to 3,253 s each on 16 vCPUs (AMD EPYC, Intel Xeon)."]}